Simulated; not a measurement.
{"formula": "Tb4GaSbS9", "space_group": "Aea2", "property": "relaxed structure and ground state", "method": {"name": "r²SCAN0", "program": "our DFT code", "in_general": "The crystal is relaxed with density functional theory in our DFT code, a plane-wave PAW code, using r²SCAN0, a hybrid of r²SCAN with a quarter of exact exchange, with spin. DFT starts from a learned potential's guess (PET-MAD or PET-OMat) where that lies near the starting structure, and from the starting structure too where the guess goes far. A few collinear magnetic orders are tried wherever a moment survives, and the relaxation keeps the starting symmetry unless such an order lowers it. All this is at 0 K, for perfectly ordered crystals, without zero-point energy, spin–orbit coupling, a Hubbard U or long-range dispersion forces. Here r²SCAN relaxes each crystal first and searches its magnetic orders. r²SCAN0 then relaxes it again on a coarser k-mesh, and its energy is corrected to the usual mesh by the change that r²SCAN shows between the two. In HSE06, where we tested it, that leaves an error of about 2 meV per atom in an insulator, and up to 20 in a metal. Where both functionals give a crystal no moments and a gap of over 0.15 eV, and r²SCAN shows that the coarser mesh displaces its structure, that is corrected in the same way.", "caveats": ["Here k is in the reciprocal axes of the conventional cell. r²SCAN0 is meant for wide gaps. In our tests, those that it put under 5 eV were 0.8 eV too wide on average.", "Holding 4f in the core can leave false steps in formation energy against La and Lu, which keep it in the valence. We haven't measured them in r²SCAN0. A frozen 4f shell overstates the lanthanides' contraction. In our r²SCAN tests against measured cells, insulators' volumes were typically 2% too large with Pr or Nd and 1 to 2% too small with Dy to Tm, against 0.5% too large with Y, La or Lu.", "Our PAW files hold the 4f electrons of Tb in the core, as those of a trivalent ion, so its 4f moments and levels are left out unless a method treats that shell by name."]}, "notes": ["Tb is calculated as trivalent, with its 4f electrons held in the core, so their moment and levels are left out. Its PAW file is pslibrary's, regenerated by Quantum ESPRESSO 7.5's atomic code with an added f projector that was set by agreement with VASP.", "Holding 4f in the core can leave false steps in formation energy against La and Lu, which keep it in the valence. We haven't measured them in r²SCAN0. A frozen 4f shell overstates the lanthanides' contraction. In our r²SCAN tests against measured cells, insulators' volumes were typically 2% too large with Pr or Nd and 1 to 2% too small with Dy to Tm, against 0.5% too large with Y, La or Lu."], "values": {"volume_Å3_per_atom": 22.03, "density_g_per_cm3": 5.61, "formation_energy_eV_per_atom": -1.893, "band_gap_eV": 4.07, "least_direct_gap_eV": 4.11, "magnetic_order_without_4f_moments": "none"}, "structure": {"cell": {"a": 13.498, "b": 13.87, "c": 14.119}, "sites": [["Tb", "8b", 0.0998, 0.1717, 0], ["Tb", "8b", 0.1041, 0.1099, 0.4524], ["Tb", "8b", 0.1853, 0.1663, 0.7187], ["Tb", "8b", 0.1878, 0.3904, 0.4918], ["Ga", "8b", 0.0908, 0.3949, 0.2273], ["Sb", "8b", 0.1138, 0.4215, 0.7643], ["S", "4a", 0, 0, 0.0084], ["S", "4a", 0, 0, 0.6358], ["S", "8b", 0.0121, 0.1925, 0.8199], ["S", "8b", 0.0692, 0.2538, 0.5748], ["S", "8b", 0.081, 0.0933, 0.2561], ["S", "8b", 0.0996, 0.4099, 0.9355], ["S", "8b", 0.1883, 0.3011, 0.1325], ["S", "8b", 0.1975, 0.4865, 0.3152], ["S", "8b", 0.2445, 0.2326, 0.3868], ["S", "8b", 0.2469, 0.0579, 0.0711]], "relaxed_in": "r²SCAN0", "starting_structure": "a measured one from the Crystallography Open Database", "before_relaxation": {"space_group": "Aea2", "cell": {"a": 13.53, "b": 13.85, "c": 14.05}, "sites": [["Tb", "8b", 0.1008, 0.1716, 0], ["Tb", "8b", 0.1036, 0.1113, 0.4472], ["Tb", "8b", 0.1824, 0.1658, 0.7167], ["Tb", "8b", 0.1864, 0.3908, 0.4897], ["Ga", "8b", 0.0919, 0.3949, 0.2266], ["Sb", "8b", 0.1129, 0.4203, 0.7594], ["S", "4a", 0, 0, 0.0079], ["S", "4a", 0, 0, 0.6345], ["S", "8b", 0.0088, 0.1957, 0.8211], ["S", "8b", 0.0681, 0.2531, 0.5738], ["S", "8b", 0.0814, 0.0941, 0.2491], ["S", "8b", 0.0994, 0.4105, 0.9327], ["S", "8b", 0.1901, 0.3014, 0.1312], ["S", "8b", 0.1971, 0.4887, 0.3149], ["S", "8b", 0.2458, 0.2342, 0.3837], ["S", "8b", 0.2489, 0.0573, 0.0688]]}}, "measured": ["Measured at an unlisted temperature: a = 13.530 Å, b = 13.850 Å and c = 14.050 Å (Chen et al., Journal of the American Chemical Society, 2011; COD 4105842). The relaxed volume is 0.4% larger. In the measured cell, the relaxed fractional coordinates put every atom within 0.08 Å of its measured place."], "notes_on_the_results": {"notes": ["Relaxed Tb₄GaSbS₉: space group Aea2, 60 atoms in the primitive cell, 22.03 Å³ per atom, 5.61 g/cm³", "Neighbours: Tb1 has 7 S (6 at 2.72 to 2.85 and 1 at 3.43 Å) [2 more S at 3.78 to 3.89 Å]. Tb2 has 7 S (6 at 2.68 to 2.80 and 1 at 3.32 Å) [2 more S at 3.67 to 3.72 Å]. Tb3 has 8 S (6 at 2.72 to 2.85 and 2 at 3.35 to 3.60 Å). Tb4 has 7 S at 2.70 to 2.99 Å [1 more S at 3.81 Å]. Ga has 4 S at 2.26 to 2.30 Å [GaS₄ tetrahedron, angles 106 to 113°]. Sb has 4 S (2 at 2.43, 1 at 2.64 and 1 at 2.79 Å) [SbS₄, all to one side, with angles of 81 to 161°]. S1 has 4 Tb (2 at 2.74 and 2 at 2.97 Å). S2 has 2 Ga at 2.30 Å (112° apart) and 4 Tb (2 at 3.32 and 2 at 3.60 Å). S3 has 1 Ga at 2.26 Å and 2 Tb at 2.76 and 2.82 Å. S4 and S9 have 4 Tb at 2.68 to 2.84 Å. S5 has 2 Sb at 2.43 and 2.64 Å and 2 Tb at 2.80 and 3.35 Å. S6 has 1 Sb at 2.43 Å and 4 Tb (3 at 2.77 to 2.99 and 1 at 3.43 Å). S7 has 1 Ga at 2.28 Å and 3 Tb (1 at 2.81, 1 at 2.85 and 1 at 2.88 Å). S8 has 1 Ga at 2.29 Å, 1 Sb at 2.79 Å and 2 Tb at 2.83 and 2.85 Å. S10 has 4 Tb (1 at 2.70, 1 at 2.71 and 2 at 2.73 Å). The shortest Tb–Sb distance is 3.73 Å, Sb–Sb 3.77 Å, Ga–Ga 3.81 Å, Tb–Ga 3.82 Å and Tb–Tb 3.98 Å.", "Formation energy: −1.893 eV per atom, from hcp Tb (space group P6_3/mmc, with weak ferromagnetic 5d moments in r²SCAN0), α-Ga (space group Cmce), rhombohedral Sb (space group R-3m) and orthorhombic S₈ (space group Fddd).", "Magnetism: no moments. Tb's 4f moment is left out, since its 4f electrons are held in the core.", "r²SCAN had relaxed the crystal to 22.18 Å³ per atom.", "Band gap (r²SCAN0): 4.07 eV, indirect, from a point near k = (0.33, 0, 0.05) to Γ. At their nearest, the two edges' k-points lie 0.15 Å⁻¹ apart. The least direct gap is 4.11 eV, at a point near k = (0.26, 0.08, 0). On this structure r²SCAN's gap is 2.62 eV, from a point near k = (0.33, 0, 0.05) to the zone-boundary point k = (0, 0, 1), and its least direct gap is 2.67 eV. Here k is in the reciprocal axes of the conventional cell. r²SCAN0 is meant for wide gaps. In our tests, those that it put under 5 eV were 0.8 eV too wide on average."]}, "run_times": {"this_calculation": ["The learned potential PET-OMat, first guess at the structure, which DFT may not use (60 atoms): 9 s on 4 vCPUs (AMD EPYC).", "Our DFT code, r²SCAN single point, 3 runs (60 atoms): from 27 s (8 k-points, spin-polarised) to 66 s (32 k-points) on 16 vCPUs (AMD EPYC), summing to 2.2 min.", "Our DFT code, r²SCAN single point (60 atoms, 4 k-points): 47 s on 4 vCPUs (Intel Xeon).", "Our DFT code, r²SCAN relaxation (60 atoms, 8 k-points, 7 steps): 32 s on 16 vCPUs (AMD EPYC).", "Our DFT code, r²SCAN0 relaxation (60 atoms, 4 k-points, 6 steps): 34 min on 32 vCPUs (Intel Xeon).", "Our DFT code, r²SCAN single point with band energies, 3 runs (60 atoms, 8 k-points): from 54 s (bands at 26 k-points) to 71 s (bands at 34 k-points) on 16 vCPUs, summing to 3.2 min.", "Our DFT code, r²SCAN0 single point with band energies (60 atoms, 4 k-points, bands at 3 k-points): 9.7 min on 32 vCPUs (AMD EPYC).", "Together these used 25 vCPU-hours."]}}